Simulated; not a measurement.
{"formula": "Zr3Ir2AuAl3", "space_group": "P-62m", "property": "optical response and colour of a metal", "method": {"name": "r²SCAN", "program": "dft", "known_error": "In our tests on 21 metals, its reflectance near 633 nm missed the measured one by 4 percentage points in the median, but by 19 to 28 in copper, TiN and AuAl₂, and in an earlier test by 38 in VN."}, "notes": ["The spectrum is that of independent particles, without local fields or spin–orbit coupling. The free electrons' damping isn't calculated, but taken as 0.1 eV. The transitions between bands are smeared by 0.1 eV, and their lifetimes, which would smooth peaks and dips, are left out.", "A reflectance is a flat surface's at normal incidence, and the colour is that of its mirror reflection in daylight. They and ε are means over polarisations. The film is free-standing and has that mean ε, and the sunlight is AM1.5G. The sphere is far smaller than the wavelength, and a value for a range is a mean over photon energy. The dip is the lowest clear local minimum from 390 to 750 nm, and its place is only rough.", "The lowest plasmon is taken as the first energy at which ε₁ rises through zero with an ε₂ under 2, or under 5 if that zero is sharp. The strongest peak of energy loss can lie far higher. Over 8 eV ε₁ often grazes zero, so the plasmon can be many eV wide, and another zero could have counted. Its energy hasn't been tested against measurement."], "caution": "Some of these results are doubtful; see the notes after them.", "structure": {"cell": {"a": 7.242, "c": 3.513}, "sites": [["Zr", "3f", 0.4041, 0, 0], ["Ir", "2d", "1/3", "2/3", 0.5], ["Au", "1a", 0, 0, 0], ["Al", "3g", 0.7304, 0, 0.5]], "relaxed_in": "r²SCAN", "starting_structure": "a calculated one from the Open Quantum Materials Database"}, "values": {"unscreened_plasma_energy_of_free_electrons_eV": 3.46, "least_unscreened_plasma_energy_over_polarisations_eV": 0.97, "polarisation_of_plasmon_and_onset": "along c", "lowest_plasmon_eV": 16.48, "interband_onset_eV": null, "reflectance_percent": {"450 nm": 50, "550 nm": 56, "633 nm": 57, "650 nm": 57}, "permittivity_at_633_nm": {"ε1": 3.1, "ε2": 27}, "dip_in_reflectance": {"wavelength_nm": 410, "reflectance_percent": 47}, "interband_ε2": {"0.5 eV": 8.5, "0.75 eV": 16, "1 eV": 32, "1.25 eV": 28, "1.5 eV": 40, "2 eV": 26, "3 eV": 15, "5 eV": 8.9}, "colour_CIELAB": {"L*": 80, "a*": -4, "b*": 5, "C*": 6}, "sunlight_absorbed_by_an_opaque_piece_percent": 43, "daylight_through_a_10_nm_film_percent": 17, "width_of_hyperbolic_range_eV": 0.51, "absorption_of_a_small_sphere_in_water_um2_per_um3": {"400 to 700 nm": 13, "700 to 1350 nm": 3.8}, "mean_interband_ε2_from_800_to_2500_nm": 25}, "ground_state": {"method": "r²SCAN", "program": "dft", "energy_above_hull_meV_per_atom": 54, "magnetic_order": "none"}, "notes_on_the_results": {"notes": ["The free electrons' plasma energy is 3.46 eV (1.0 across c and 5.8 along c). The plasmon is given for light polarised along c, where the crystal conducts best. That polarisation's ε₁ first rises through zero at 1.25 eV, but with an ε₂ of 16 that is too damped to count as a plasmon. The lowest zero that is sharp, or has little loss, is the plasmon at 16.48 eV.", "Up to 8 eV, the mean ε₂ of the transitions between bands has a local peak of 41 at 1.5 eV. For light polarised along c, the ε₂ of the transitions between bands is already over 1 at 0.3 eV, the lowest energy that is looked at, so no onset is given. A clear window, in which it stays under 1 just above the plasmon, is looked for only where the plasmon lies under 5 eV.", "At 633 nm, depending on the polarisation, it reflects 58% across c and 54% along c, a contrast of 3 points by the unrounded values.", "The absorption of a small sphere of it in water has no strong, clear peak between 0.5 and 5 eV, but rises to 59 μm² per μm³ by 5 eV. The sphere's plasmon needs ε₁ near −3.5 and a small ε₂.", "From 0.3 eV, the lowest energy that is looked at, to 0.81 eV the crystal is hyperbolic: ε₁ is negative for one polarisation and positive for another, and in both larger in size than ε₂. The loss matters least at 0.52 eV, where ε is 40 + 9.0i across c and −98 + 31i along c. Its upper end is set by the negative ε₁, and just beyond it ε is −17 + 18i along c.", "Its free electrons move almost only along one direction. Such a metal often opens a gap by a Peierls distortion, which needs a larger cell or less symmetry than the relaxation allows."]}, "run_times": {"this_property": ["r²SCAN single point with independent-particle optics (9 atoms, 432 k-points, 124 bands, k·p interpolation between the k-points): 1.7 min on 4 vCPUs (AMD EPYC)."]}}